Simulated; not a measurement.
{"formula": "C8H24Cl2N2Si4", "space_group": "P2_1/c", "property": "orbital make-up of the electronic states", "method": {"name": "r²SCAN+rVV10, with Löwdin's projections of the states", "program": "our DFT code", "known_error": "In our tests on 61 crystals, our DFT code and VASP agreed within 0.05 eV on a centre and 1 point on a share nine times in ten, but another choice of orbitals often changes a share by 10 to 60% of itself, and typically moves a centre by 0.1 eV, or by 0.3 for an early metal's d and 0.7 for a metal's p."}, "notes": ["Our DFT code projects the states on free atoms' orbitals, made orthogonal by Löwdin's method, and our own script averages over energy, so counts and shares are approximate.", "A shell's centre is the mean energy of the middle 80% of its filled states, over all its element's atoms, and its marks are the means around their 10% and 90% points. Its count includes its share of the bonds, so a formally empty shell has one too.", "Energies are from the valence-band top, and states are counted down to −12 eV. A shell may have gaps between its marks, so its centre is a mean and needn't be a level. Weight in a distant band can pull a mark far out, and the centre too.", "The shares of the highest filled and the lowest empty state are means over any states that are degenerate with them. Those within 0.3 eV can differ, since a flatter band nearby can outweigh that state.", "The remaining notes are on the crystal's structure and ground state.", "In a crystal of molecules, the gap in r²SCAN+rVV10 was typically 35 to 45% narrower than by G₀W₀ in our tests."], "caution": "Some of these results are doubtful; see the notes after them.", "structure": {"cell": {"a": 6.179, "b": 13.16, "c": 11.463, "beta": 113.13}, "sites": [["N", "4e", 0.1587, 0.0057, 0.1062], ["H", "4e", 0.0169, 0.7464, 0.6204], ["H", "4e", 0.236, 0.2641, 0.5206], ["H", "4e", 0.2063, 0.1576, 0.8897], ["H", "4e", 0.1389, 0.7008, 0.3526], ["H", "4e", 0.3601, 0.1913, 0.2958], ["H", "4e", 0.3344, 0.5962, 0.4061], ["H", "4e", 0.3641, 0.7028, 0.5059], ["H", "4e", 0.3817, 0.1051, 0.5846], ["H", "4e", 0.3735, 0.1117, 0.7363], ["H", "4e", 0.4047, 0.6781, 0.7948], ["H", "4e", 0.3907, 0.6369, 0.2208], ["H", "4e", 0.4261, 0.625, 0.0758], ["Si", "4e", 0.0344, 0.5934, 0.4984], ["Si", "4e", 0.3183, 0.0055, 0.2652], ["C", "4e", 0.1107, 0.1923, 0.9419], ["C", "4e", 0.2375, 0.6535, 0.435], ["C", "4e", 0.4798, 0.1263, 0.3212], ["C", "4e", 0.4913, 0.1084, 0.6859], ["Cl", "4e", 0.0865, 0.5053, 0.8597]], "relaxed_in": "r²SCAN+rVV10", "starting_structure": "a measured one from the Crystallography Open Database"}, "values": {"filled_shells": {"N 2p": {"electrons_per_atom": 4.6, "centre_eV": -2.77, "lower_mark_eV": -7.0, "upper_mark_eV": -0.2}, "H 1s": {"electrons_per_atom": 0.7, "centre_eV": -5.0, "lower_mark_eV": -11.6, "upper_mark_eV": -2.7}, "Si 3p": {"electrons_per_atom": 1.4, "centre_eV": -3.84, "lower_mark_eV": -10.4, "upper_mark_eV": -1.4}, "C 2p": {"electrons_per_atom": 3.7, "centre_eV": -3.56, "lower_mark_eV": -4.9, "upper_mark_eV": -1.3}, "Cl 3p": {"electrons_per_atom": 5.4, "centre_eV": -2.07, "lower_mark_eV": -4.5, "upper_mark_eV": -1.0}}, "shares_within_0.3_eV_of_the_valence_band_top_percent": {"N 2p": 49, "C 2p": 33, "Cl 3p": 7, "H 1s": 3, "Si 3p": 1, "the rest": 7}, "shares_within_0.3_eV_of_the_conduction_band_bottom_percent": {"H 1s": 43, "C 2p": 2, "Si 3p": 2, "Cl 3p": 1, "the rest": 52}, "shares_of_the_highest_filled_state_percent": {"N 2p": 42, "C 2p": 42, "Cl 3p": 5, "H 1s": 2, "Si 3p": 1, "the rest": 7}, "shares_of_the_lowest_empty_state_percent": {"H 1s": 45, "C 2p": 2, "Si 3p": 1, "Cl 3p": 1, "the rest": 53}}, "ground_state": {"method": "r²SCAN+rVV10", "program": "our DFT code", "energy_above_hull_meV_per_atom": 29, "magnetic_order": "none"}, "notes_on_the_results": {"notes": ["What a shell has below the lowest energy that is counted, as in the 2s bands of N, O and F, is left out, so its count can be short. That limit may run through a band here, so the marks and centres of H 1s and Si 3p may depend on it.", "The rest of the states lies in shells that aren't named, such as most elements' outer s, or in no orbital, as between the atoms. At the conduction-band bottom it is so large that the named shells are a poor description.", "The remaining notes are on the crystal's structure and ground state.", "The crystal's relaxation moved far from the starting structure.", "Its volume ends 6% smaller than in the measured structure from which it began. The calculation leaves out thermal and zero-point expansion."]}, "run_times": {"this_property": ["Our DFT code, r²SCAN+rVV10 single point with density of states (80 atoms, 36 k-points, 270-point k-mesh for the density of states): 2.7 min on 16 vCPUs (Intel Xeon)."]}}